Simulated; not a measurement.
{"formula": "Sc2RuGe2", "space_group": "C2/m", "property": "orbital make-up of the electronic states", "method": {"name": "r²SCAN, with Löwdin's projections of the states", "program": "our DFT code", "known_error": "In our tests on 61 crystals, our DFT code and VASP agreed within 0.05 eV on a centre and 1 point on a share nine times in ten, but another choice of orbitals often changes a share by 10 to 60% of itself, and typically moves a centre by 0.1 eV, or by 0.3 for an early metal's d and 0.7 for a metal's p."}, "notes": ["Our DFT code projects the states on free atoms' orbitals, made orthogonal by Löwdin's method, and our own script averages over energy, so counts and shares are approximate.", "A shell's centre is the mean energy of the middle 80% of its filled states, over all its element's atoms, and its marks are the means around their 10% and 90% points. Its count includes its share of the bonds, so a formally empty shell has one too.", "Energies are from the Fermi level, and states are counted down to −12 eV, or −17 for Sc 3d, Ge 4s and Ge 4p. A shell may have gaps between its marks, so its centre is a mean and needn't be a level. Weight in a distant band can pull a mark far out, and the centre too.", "Densities of states are of both spins, and are converged to about 5%, except beside narrow peaks and in dips. Those at the Fermi level are averaged over about 0.1 eV, so beside a steep edge they take in its tail.", "The rest of the states lies in shells that aren't named, such as most elements' outer s, or in no orbital, as between the atoms. Most metals' empty p shells aren't projected on, so their neighbours' counts and shares take in part of that weight.", "The d shell of Sc is wide enough to take in part of the neighbours' states, so its weight in the filled states and at the Fermi level can be too high."], "values": {"filled_shells": {"Sc 3d": {"electrons_per_atom": 1.8, "centre_eV": -2.0, "lower_mark_eV": -6.1, "upper_mark_eV": -0.4}, "Ru 4d": {"electrons_per_atom": 7.5, "centre_eV": -2.49, "lower_mark_eV": -4.8, "upper_mark_eV": -0.9}, "Ge 4s": {"electrons_per_atom": 1.4, "centre_eV": -9.2, "lower_mark_eV": -10.9, "upper_mark_eV": -5.3}, "Ge 4p": {"electrons_per_atom": 3.1, "centre_eV": -3.29, "lower_mark_eV": -5.9, "upper_mark_eV": -1.1}}, "states_at_the_fermi_level_per_eV_per_atom": 0.56, "mean_states_per_eV_per_atom_in_ranges_from_the_fermi_level": {"−1.5 to 0 eV": 0.65, "−0.3 to 0 eV": 0.38, "0 to 0.3 eV": 0.62, "0 to 1.5 eV": 0.61}, "shares_at_the_fermi_level_percent": {"Sc 3d": 55, "Ru 4d": 23, "Ge 4p": 15, "Ge 4s": 1, "the rest": 6}, "states_at_the_fermi_level_per_eV_per_atom_of_its_element": {"Sc 3d": 0.77, "Ru 4d": 0.64, "Ge 4s": 0.015, "Ge 4p": 0.21}}, "structure": {"cell": {"a": 10.231, "b": 4.137, "c": 9.623, "beta": 117.69}, "sites": [["Sc", "4i", 0.0002, 0, 0.3277], ["Sc", "4i", 0.18, 0, 0.1109], ["Ru", "4i", 0.2719, 0, 0.6321], ["Ge", "4i", 0.3595, 0, 0.4317], ["Ge", "4i", 0.4792, 0, 0.122]], "relaxed_in": "r²SCAN", "starting_structure": "a calculated one, made by putting other elements into a structure from the Materials Project or the Crystallography Open Database and relaxing it with the learned potential PET-OMat"}, "ground_state": {"method": "r²SCAN", "program": "our DFT code", "energy_above_hull_meV_per_atom": 40, "magnetic_order": "none"}, "notes_on_the_results": {"notes": ["Within 1.5 eV of the Fermi level the density of states, per eV and atom and averaged over about 0.1 eV, is highest (0.91) at −1.25 eV. Within 1.5 eV of the Fermi level it is lowest (0.31) at −0.25 eV.", "The remaining notes are on the crystal's structure and ground state.", "Another structure of this formula, one from Alexandria in space group P4/mbm, lies 20 meV per atom below the crystal."]}, "run_times": {"this_property": ["Our DFT code, r²SCAN single point with density of states (10 atoms, 10×10×10 k-mesh, 18×18×18 k-mesh for the density of states): 69 s on 16 vCPUs (AMD EPYC)."]}}